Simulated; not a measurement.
{"step": "Si3H8* → SiH3SiH2* + SiH3*", "covered_by": "O*, 15 in the cell, or 12.1 a nm²", "face": "tetragonal MoSi₂(112)", "about": "Part of a network of reactions for the thermal atomic layer deposition of MoSi2 on itself. The slab was cut from the crystal at rev-vdW-DF2's lattice (a = 3.215, c = 7.867 Å), and is 8.3 Å thick, with its lowest 57% of atoms held and Si outermost. In rev-vdW-DF2 it had the lowest surface energy of 19 endings of 9 low-index faces that aren't polar, each in its smallest cell, at chemical potentials midway between those of the film's equilibria with its two neighbouring solids. In rev-vdW-DF2's tests of this slab with Cl, CO and an adatom, a finer k-mesh than the energies' moved an energy of adsorption by up to 0.02 eV (1.8%), a wider cell (where the site was the same) by 0.03 eV (2.3%), and more held layers by 0.09 eV (7.4%), where the percentages are of those energies' mean size. Its outer atoms shift off their symmetric places, in patterns that lie within 0.02 eV a cell of one another. The film is taken to be this form of the crystal, though it may grow in another, or be amorphous.", "method": "Plane-wave PAW DFT in our DFT code. rev-vdW-DF2 made the structures and vibrations, from starts that learned potentials proposed, and r²SCAN+rVV10, optB88-vdW and RPBE are single points on those structures. optB88-vdW is close kin to rev-vdW-DF2, so their agreement shows little. RPBE has no dispersion, so it binds large fragments too weakly, to the slab and to each other. A star marks what is adsorbed. Energies are electronic, with no zero-point energy unless they say so. PET-MAD ran with D3 dispersion. The slab is Mo24Si60, with its lowest 48 atoms held, in a cell of 1.24 nm² by 27.5 Å, with a dipole correction. Its k-mesh is 2×2 shifted for structures and 3×3 for energies, which are extrapolated from a Gaussian smearing of 0.2 eV. Each energy had a search for lower electronic states. rev-vdW-DF2's also tested for a magnet, and the other methods have spin only where it found one. In a bond or a structure the slab's atoms are marked (s) and the layer's (l), and z is from the slab's highest atom under the layer alone. Atoms count as bonded within 1.22 times the sum of their covalent radii plus 0.1 Å, and hollows of different stacking aren't told apart. Wavenumbers are with the slab held still, so by the reduced mass the stretch of a bond to one of its atoms is too low, by up to about half where that atom is much the lighter. The layer is held still too, so the stretch of a heavy atom's bond to one of its light atoms can be several times too low. The layer's copies are spectators, and whatever the equation names is added to them. Every structure has that same count, which stay whole on the slab but are arranged anew, and its energy is taken against the layer alone, as its own search arranged it, which needn't be the lowest way. What is added can squeeze the spectators into the rest of a small cell, which can cost more than on a wide face at this coverage. Only a metal atom that is added, bare or in a complex, may bond to spectators, and not if one of its ligands is their like. Any other bond to one counts as another species, and so as another step. Whether such a layer would form, or last at a process's temperature, isn't tested here. Each reactant and product is at its lowest found, in a cell of its own with the whole layer. But Si3H8* was sought by landing the free molecule, so a lower form may lie behind a barrier. A path may pass through such a form, and the values still count from the given one.", "the_layer_alone_in_rev-vdW-DF2": {"copies_by_their_bonds": {"O to 2 Si": 9, "O to 1 Mo and 2 Si": 6}, "it_rebuilds_the_face": "It moves atoms of the slab by up to about 1.5 Å."}, "search": "The learned potential PET-MAD began 36 scans and 80 guesses with the bonds half made, tried tops in 144 further arrangements of the spectators, and refined the lowest. DFT tried 2 of its lowest paths, and a lower one may exist. Moves between sites, of the spectators too, are taken to be faster than the step.", "known_errors": ["Against 15 barriers of small molecules on Ru, Rh, Ir and NiAl, derived from measurements (three are those of functionals that match molecular beams, one of them RPBE), the mean absolute error was 0.41 eV (46% of the mean size) in rev-vdW-DF2, 0.50 (55%) in r²SCAN+rVV10, 0.35 (39%) in optB88-vdW and 0.16 (18%) in RPBE. On average rev-vdW-DF2 put the 7 from the gas 0.56 eV (77%) too low, the 5 splittings on the surface 0.29 eV (31%) too low and the 3 recombinations 0.28 eV (22%) too high. In rev-vdW-DF2, 29 differences between them of over 0.2 eV (0.87 on average) were 58% off, and 86% had the right sign. So rev-vdW-DF2 missed our pass mark (0.2 eV and 25%, with differences under 50% off and 85% right in sign). RPBE met it. Trends between faces are barely tested. No measured case had a halogen, a precursor or a large ligand, or was on Mo or a silicide.", "That check is of clean faces. Among spectators only two values were checked, water's binding among O on Ru and CO's barrier to burning among O on Rh (with 0.44 of a layer, against the measured 0.5), and the mean absolute error was 0.18 eV (20% of the mean size) in rev-vdW-DF2, 0.33 (37%) in r²SCAN+rVV10, 0.18 (21%) in optB88-vdW and 0.27 (30%) in RPBE. These are too few for a pass.", "A lower arrangement may exist. A fragment that is no step's reactant has seldom had such a start.", "Of 161 random states and tops on covered faces, a search twice as long from another seed found one lower by over 0.1 eV for 29 (18%), by 1.12 eV at most, and only a higher one for 25. It found one for 1 of the 2 that had none.", "In 14 random cases with no spin in the narrower cells, VASP's r²SCAN+rVV10 gave the saddles' heights over their two ends within 0.008 eV of this program's on average (1.0% of their mean size), and 0.04 eV at worst."], "outcome": "On the lowest proposed path DFT couldn't converge this step's saddle, so the barrier is only an estimate, which may be too high or too low. The top is no stationary point: DFT relaxed it with its reacting coordinates held where PET-MAD's path was highest, and with springs on any other bond within the adsorbate that was about to part. Its distances from the slab were held too, as a first relaxation slid away from that point or was otherwise unsound. ", "top_above_the_reactants_eV": {"clean": {"rev-vdW-DF2": 0.53, "r²SCAN+rVV10": 0.5, "optB88-vdW": 0.63, "RPBE": 0.76}}, "top_above_the_free_molecule_eV": {"clean": {"rev-vdW-DF2": -0.02, "r²SCAN+rVV10": -0.03, "optB88-vdW": -0.01, "RPBE": 1.03}}, "top_above_the_products_eV": {"clean": {"rev-vdW-DF2": 1.84, "r²SCAN+rVV10": 1.97, "optB88-vdW": 1.93, "RPBE": 2.11}}, "reaction_energy_eV": {"covered": {"rev-vdW-DF2": 0.06, "r²SCAN+rVV10": -0.09, "optB88-vdW": 0.23, "RPBE": 0.43, "range": "0.52 eV, 257% of their mean size (0.32 eV without RPBE)", "signs": "differ"}, "clean": {"rev-vdW-DF2": -1.31, "r²SCAN+rVV10": -1.47, "optB88-vdW": -1.29, "RPBE": -1.36}}, "in_rev-vdW-DF2": {"apart": {"Si3H8*": "H to 1 Si", "SiH3SiH2*": "Si to 1 Si; H to 1 Si", "SiH3*": "Si to 1 Mo and 2 Si; H to 1 Si"}, "at_the_top": {"bonds_to_the_slab_Å": {"Si1–Si(s)": [2.48], "H9–Si(s)": [1.89]}, "own_bonds_Å": {"Si1–H2": 1.51, "Si1–H3": 1.51, "Si1–H4": 1.49, "Si1–Si5": 2.75, "Si5–H6": 1.49, "Si5–H7": 1.5, "Si5–Si8": 2.37, "Si8–H9": 1.53, "Si8–H10": 1.49, "Si8–H11": 1.49}, "bader_charge_e": 0.2, "bader_charges_e": {"Si1": 1.77, "Si5": 1.42, "Si8": 1.93}, "work_function_eV": {"the_layer_alone": 5.82, "with_it": 5.1}, "wavenumbers_cm-1": "94i 51 66 72 100 122 163 239 284 350 363 392 409 429 500 505 604 645 792 805 858 874 892 935 951 1875 2017 2068 2127 2149 2150 2173 2186", "to_the_nearest_spectators_Å": ["H6–O(l) 2.55", "H9–O(l) 2.74", "H9–O(l) 2.85"]}}, "notes": ["Si3H8* is bound differently on the clean face (no bond to the slab), so the two faces' values are of unlike states.", "In RPBE the reactant lies above the free molecule at this structure, so barriers and rates from that state mean little there."], "notes_on_the_results": {"doubts": ["Si3H8*, with the layer, moves an atom of the slab by about 1.46 Å, so it doesn't simply lie on the face as that was cut.", "SiH3SiH2*, with the layer, moves an atom of the slab by about 1.46 Å, so it doesn't simply lie on the face as that was cut.", "SiH3*, with the layer, moves an atom of the slab by about 1.46 Å, so it doesn't simply lie on the face as that was cut.", "The top, with the layer, moves an atom of the slab by about 1.45 Å, so it doesn't simply lie on the face as that was cut."]}, "run_times": ["a search for a fragment's layers with the learned potential PET-MAD (105 atoms): 2,355 s on 16 vCPUs (AMD EPYC).", "anneals by molecular dynamics, and relaxations with a learned potential, and not DFT (99 atoms): 109 s on one shared H100.", "relaxations with a learned potential, and not DFT (99 atoms): 1 s on one shared H100.", "rev-vdW-DF2 relaxation of a slab in our DFT code, 5 runs (99 atoms): 56 to 125 s each on 16 vCPUs (AMD EPYC, Intel Xeon).", "rev-vdW-DF2 single point on a slab in our DFT code, with a search for lower electronic states, 4 runs (99 to 110 atoms): 34 to 382 s each on 16 vCPUs (AMD EPYC).", "a search for a fragment's poses with the learned potential PET-MAD (95 atoms): 628 s on 16 vCPUs (AMD EPYC).", "a search for a step's saddles with the learned potential PET-MAD, 2 runs (95 to 110 atoms): 2,230 to 4,509 s each on 16 vCPUs (AMD EPYC, Intel Xeon).", "a search for a fragment's poses among spectators with the learned potential PET-MAD (110 atoms): 527 s on 16 vCPUs (AMD EPYC).", "rev-vdW-DF2 search for a saddle and its ends in our DFT code, with the learned potential PET-MAD choosing the steps (110 atoms): 4,934 s on 16 vCPUs (Intel Xeon).", "r²SCAN+rVV10 single point on a slab in our DFT code, with a search for lower electronic states, 2 runs (99 to 110 atoms): 184 to 295 s each on 16 vCPUs (AMD EPYC).", "optB88-vdW single point on a slab in our DFT code, with a search for lower electronic states, 2 runs (99 to 110 atoms): 57 to 73 s each on 16 vCPUs (AMD EPYC).", "RPBE single point on a slab in our DFT code, with a search for lower electronic states, 2 runs (99 to 110 atoms): 50 to 109 s each on 16 vCPUs (AMD EPYC, Intel Xeon).", "rev-vdW-DF2 relaxation of a held top in our DFT code, with the learned potential PET-MAD choosing the steps (110 atoms): 283 s on 16 vCPUs (Intel Xeon).", "rev-vdW-DF2 force constants of an adsorbate by finite differences in our DFT code, 2 runs (110 atoms): 416 to 1,344 s each on 16 vCPUs (AMD EPYC, Intel Xeon)."]}